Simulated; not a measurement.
{"formula": "Li3VS4", "space_group": "P-43m", "property": "orbital make-up of the electronic states", "method": {"name": "r²SCAN+rVV10, with Löwdin's projections of the states", "program": "our DFT code", "known_error": "In our tests on 61 crystals, our DFT code and VASP agreed within 0.05 eV on a centre and 1 point on a share nine times in ten, but another choice of orbitals often changes a share by 10 to 60% of itself, and typically moves a centre by 0.1 eV, or by 0.3 for an early metal's d and 0.7 for a metal's p."}, "notes": ["Our DFT code projects the states on free atoms' orbitals, made orthogonal by Löwdin's method, and our own script averages over energy, so counts and shares are approximate.", "A shell's centre is the mean energy of the middle 80% of its filled states, over all its element's atoms, and its marks are the means around their 10% and 90% points. Its count includes its share of the bonds, so a formally empty shell has one too.", "Energies are from the valence-band top, and states are counted down to −17 eV. A shell may have gaps between its marks, so its centre is a mean and needn't be a level. Weight in a distant band can pull a mark far out, and the centre too.", "The shares of the highest filled and the lowest empty state are means over any states that are degenerate with them. Those within 0.3 eV can differ, since a flatter band nearby can outweigh that state.", "The rest of the states lies in shells that aren't named, such as most elements' outer s, or in no orbital, as between the atoms. Most metals' empty p shells aren't projected on, so their neighbours' counts and shares take in part of that weight.", "The remaining notes are on the crystal's structure and ground state.", "The gap in r²SCAN+rVV10 is typically 20 to 30% too narrow, by our tests."], "values": {"filled_shells": {"V 3d": {"electrons_per_atom": 3.8, "centre_eV": -2.06, "lower_mark_eV": null, "upper_mark_eV": -1.6}, "S 3p": {"electrons_per_atom": 4.8, "centre_eV": -1.53, "lower_mark_eV": -2.4, "upper_mark_eV": -0.3}}, "shares_within_0.3_eV_of_the_valence_band_top_percent": {"S 3p": 99, "the rest": 1}, "shares_within_0.3_eV_of_the_conduction_band_bottom_percent": {"V 3d": 69, "S 3p": 25, "the rest": 6}, "shares_of_the_highest_filled_state_percent": {"S 3p": 99, "the rest": 1}, "shares_of_the_lowest_empty_state_percent": {"V 3d": 72, "S 3p": 21, "the rest": 7}}, "structure": {"cell": {"a": 5.87}, "sites": [["Li", "3c", 0, 0.5, 0.5], ["V", "1b", 0.5, 0.5, 0.5], ["S", "4e", 0.2888, 0.2888, 0.2888]], "relaxed_in": "r²SCAN+rVV10", "starting_structure": "a calculated one from the Materials Project"}, "ground_state": {"method": "r²SCAN+rVV10", "program": "our DFT code", "energy_above_hull_meV_per_atom": 33, "magnetic_order": "none"}, "notes_on_the_results": {"notes": ["Part of V 3d lies far down, among the s bands, which pull its lower mark down to −4.9 eV, so that isn't given as a value.", "The remaining notes are on the crystal's structure and ground state.", "Another structure of this formula, one from the Materials Project in space group Pmn2_1, lies 8 meV per atom below the crystal."]}, "run_times": {"this_property": ["Our DFT code, r²SCAN+rVV10 single point with density of states (8 atoms, 5×5×5 k-mesh, 10×10×10 k-mesh for the density of states): 11 s on 16 vCPUs (Intel Xeon)."]}}